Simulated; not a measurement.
{"formula": "HfRuSi", "space_group": "P-62m", "property": "phonon-limited electrical resistivity", "method": {"name": "An attempt at harmonic phonons and their coupling to the electrons by linear response in PBEsol, with spin–orbit coupling", "program": "dft", "known_error": "In our tests on 16 heavy metals it gave 0.6 to 1.3 times the measured resistivities, and typically 0.85 times."}, "notes": ["The second relaxation has no spin–orbit coupling.", "It's in PBEsol since we don't run r²SCAN's linear response with spin–orbit coupling.", "The remaining notes are on the crystal's structure and ground state.", "A real form can lie above another if it is made at high pressure or temperature. DFT can also misrank two forms, as r²SCAN puts rutile above anatase, and hcp Co above bcc."], "caution": "The crystal's structure or ground state is in some doubt; see the notes after the results.", "structure": {"cell": {"a": 6.626, "c": 3.671}, "sites": [["Hf", "3f", 0.415, 0, 0], ["Ru", "3g", 0.7545, 0, 0.5], ["Si", "1a", 0, 0, 0], ["Si", "2d", "1/3", "2/3", 0.5]], "relaxed_in": "r²SCAN", "starting_structure": "a calculated one from the Materials Project"}, "values": {"resistivity_300K_microohm_cm": null}, "ground_state": {"method": "r²SCAN", "program": "dft", "energy_above_hull_meV_per_atom": 12, "magnetic_order": "none"}, "notes_on_the_results": {"notes": ["No value is given. In PBEsol it has an imaginary harmonic phonon, of 11.3i meV at q = (0.5, 0, 0.5) in the reciprocal axes of the cell that is given. The crystal may distort, or be held by its atoms' own motion, or the functional may be wrong. In that phonon, Ru has 50% of the atoms' mean square displacement, Si 40% and Hf 10%. That displacement is 50% along c and 50% in the plane of a and b. Of the mean square motion between Ru and its nearest neighbours (Si), nearly all is across the bonds. For the linear response, the crystal was first relaxed again in PBEsol, where its volume is 1.4% smaller.", "The remaining notes are on the crystal's structure and ground state.", "The crystal lies 12 meV per atom above another structure of this formula, one from the Materials Project in space group Ima2."]}, "run_times": {"this_property": ["PBEsol single point, 2 runs (9 atoms): 10 s (96 k-points) and 16 s (896 k-points) on 4 vCPUs (Intel Xeon).", "PBEsol relaxation (9 atoms, 360 k-points, 6 steps): 25 s on 4 vCPUs (Intel Xeon).", "PBEsol relaxation (9 atoms, 896 k-points, 5 steps): 11 s on 16 vCPUs (Intel Xeon).", "PBEsol+SOC DFPT electron–phonon coupling with its ground state, Boltzmann resistivity and Eliashberg equations, stopped early after an imaginary phonon (9 atoms, 432 k-points, 16-point q-mesh): 15 min on 60 vCPUs (Intel Xeon).", "Together these used 15 vCPU-hours."]}}